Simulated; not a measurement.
{"formula": "MgF2", "space_group": "P4_2/mnm", "property": "the elastic constants, and the bulk, shear and Young's moduli", "method": {"name": "small strains, starting from the crystal as relaxed in r²SCAN+rVV10", "program": "our DFT code", "run_in": "r²SCAN+rVV10", "as_run": ["Our DFT code strained the relaxed crystal, in r²SCAN+rVV10."], "in_general": "The cell is strained slightly along each independent direction, its atoms are relaxed, and the elastic constants are read from the stresses, in the ground state's own method and magnetic order. The moduli are Hill's means for a dense polycrystal at 0 K. They say how a perfect crystal gives at first, and nothing of when it yields or breaks. Our DFT code, VASP or ABINIT gives the forces and stresses, and our own scripts fit the constants to them. Outside our DFT code they also relax the atoms, and they correct VASP's stress for its cutoff."}, "notes": ["Our DFT code strained the relaxed crystal, in r²SCAN+rVV10."], "values": {"bulk_modulus_in_GPa": 108, "shear_modulus_in_GPa": 55, "Young's_modulus_in_GPa": 141}, "structure": {"cell": {"a": 4.605, "c": 3.039}, "sites": [["Mg", "2a", 0, 0, 0], ["F", "4f", 0.3028, 0.3028, 0]], "relaxed_in": "r²SCAN+rVV10", "starting_structure": "a measured one from the Crystallography Open Database"}, "notes_on_the_results": {"notes": ["Elastic constants in GPa (atoms relaxed under strains of about 1%, x along a and y in the plane of a and b): C₁₁ = 146, C₁₂ = 101, C₁₃ = 67.4, C₃₃ = 212, C₄₄ = 57.4, C₆₆ = 105.", "A polycrystal, by Hill's mean: bulk modulus 108 GPa, shear modulus 55.0 GPa, Young's modulus 141 GPa, Poisson's ratio 0.28."]}, "run_times": {"this_calculation": ["Our DFT code, r²SCAN+rVV10 relaxation in a fixed cell for the elastic constants, 2 runs (6 atoms, 300 k-points): 10 s (4 steps) and 12 s (5 steps) on 16 vCPUs (Intel Xeon).", "Our DFT code, r²SCAN+rVV10 relaxation in a fixed cell for the elastic constants, 3 runs (6 atoms, 300 k-points): from 4 s (1 step) to 19 s (3 steps) on 4 vCPUs (Intel Xeon), summing to 38 s.", "Together these used 8.4 vCPU-minutes."]}}